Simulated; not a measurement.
{"formula": "Ca2Ni15Zn2", "space_group": "R-3m", "property": "relaxed structure and formation energy", "method": {"name": "r²SCAN", "program": "dft", "known_error": "On magnetic metals in our tests, it missed measured formation enthalpies by 0.08 eV per atom and volumes by 2% on average. Its competing phases and elements may have used any of our builds. Put on one zero, their energies agreed within 0.13 meV per atom in nine of ten, but about one magnetic run in fifty ended in another state."}, "notes": ["A learned potential took the relaxation's first steps, and DFT finished it. No distortion of lower symmetry was looked for, except any that an order of spins or orbitals brings, so the crystal may be unstable against one.", "The hull is built from a list of measured and predicted phases of these elements, in the same method. Most of those were relaxed by a learned potential and then loosely by DFT, which in a few left the potential's cell as it was.", "In our tests the cohesive energies of 22 transition metals missed by 0.4 eV per atom on average, and a compound carries its elements' errors in proportion.", "The states at the Fermi level are averaged over about 0.1 eV.", "A label such as Ni1 counts that element's sites, in the structure's order.", "The formation energy is relative to fcc Ca, ferromagnetic fcc Ni and hcp Zn.", "Our list of phases has no other structure of this formula, so none was compared.", "r²SCAN can give a metal moments that are too large, or that the real one lacks, and can choose the wrong order."], "structure": {"cell": {"a": 8.297, "c": 12.019}, "sites": [["Ca", "6c", 0, 0, 0.3479], ["Ni", "9d", 0.5, 0, 0.5], ["Ni", "18f", 0.2934, 0, 0], ["Ni", "18h", 0.1649, 0.8351, 0.1789], ["Zn", "6c", 0, 0, 0.1014]], "relaxed_in": "r²SCAN", "before_relaxation": {"source": "a calculated one from the Alexandria database", "space_group": "R-3m", "cell": {"a": 8.377, "c": 12.17}, "sites": [["Ca", "6c", 0, 0, 0.3476], ["Ni", "9d", 0.5, 0, 0.5], ["Ni", "18f", 0.2949, 0, 0], ["Ni", "18h", 0.1652, 0.8348, 0.1788], ["Zn", "6c", 0, 0, 0.1016]]}}, "values": {"formation_energy_eV_per_atom": -0.087, "energy_above_hull_meV_per_atom": 18, "cohesive_energy_eV_per_atom": 4.13, "band_gap_eV": 0.0, "states_at_fermi_level_per_eV_per_atom": 0.99, "unenhanced_sommerfeld_coefficient_mJ_per_K2_per_mol_of_atoms": 2.34, "density_g_per_cm3": 7.59, "volume_Å3_per_atom": 12.57, "magnetic_order": "ferromagnetic", "kind_of_order_is_decided_in_this_method": true, "net_moment_μB_per_formula_unit": 7.08, "dimensions_of_bonding": 3, "is_polar": false, "nearest_neighbours_Å": {"Ni–Ni": 2.36, "Zn–Zn": 2.44, "Ca–Ni": 2.95}, "neighbours": {"Ca": "18 Ni (9 at 2.95, 6 at 3.12 and 3 at 3.24 Å), 1 Zn at 2.96 Å and 1 Ca at 3.66 Å", "Ni1": "8 Ni (4 at 2.36 and 4 at 2.39 Å), 2 Zn at 2.52 Å and 2 Ca at 3.24 Å [icosahedron]", "Ni2": "8 Ni at 2.36 to 2.53 Å, 2 Zn at 2.72 Å and 2 Ca at 2.95 Å [distorted icosahedron]", "Ni3": "8 Ni at 2.39 to 2.53 Å, 1 Zn at 2.55 Å and 3 Ca (1 at 2.95 and 2 at 3.12 Å) [distorted icosahedron]", "Zn": "1 Zn at 2.44 Å, 12 Ni (3 at 2.52, 3 at 2.55 and 6 at 2.72 Å) and 1 Ca at 2.96 Å"}, "lowest_mixture_of_other_formulas": [{"formula": "CaNi4Zn", "space_group": "P-6m2", "share_of_atoms": 0.632, "formation_energy_eV_per_atom": -0.166, "structure_is_by_analogy": true}, {"formula": "Ni", "share_of_atoms": 0.368}], "energy_above_that_mixture_meV_per_atom": 18}, "notes_on_the_results": {"notes": ["The relaxed crystal is itself among the listed phases, one from Alexandria."]}, "run_times": {"relaxation_and_ground_state": ["The learned potential PET-OMat, first guess at the structure, which DFT may not use (19 atoms): 12 s on 4 vCPUs (AMD EPYC).", "r²SCAN single point, 2 runs (19 atoms): 11 s (175 k-points, light settings) and 38 s (50 k-points, spin-polarised) on 4 vCPUs.", "r²SCAN single point, 13 runs (spin-polarised): from 7 s to 3.2 min (both of those: 19 atoms, 175 k-points, light settings) on 16 vCPUs, summing to 12 min.", "r²SCAN relaxation, 4 runs (spin-polarised): from 18 s (19 atoms, 175 k-points, 5 steps) to 2.3 min (38 atoms, 108 k-points, 5 steps) on 16 vCPUs, summing to 5.5 min.", "r²SCAN single point with band energies (19 atoms, 400 k-points, bands at 110 k-points, spin-polarised): 35 s on 16 vCPUs (AMD EPYC).", "Together these used 4.8 vCPU-hours."]}}